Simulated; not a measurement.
{"film": "amorphous In–Ga–Zn oxide (In:Ga:Zn = 5:1:6)", "defect": "an oxygen vacancy", "method": "Plane-wave PAW DFT in VASP 6.6.1, with the potentials In_d, Ga_d_GW, Zn, O and H, at 450 eV, in a periodic amorphous cell of about 72 metal atoms, made self-consistent at the one k-point (¼, ¼, ¼). Each run begins with a rough one in PBEsol, which in a charged cell gives a BRMIX warning, as it starts from neutral atoms. Every run is a single point at a structure that r²SCAN relaxed in our DFT code, in a cell that a learned potential had quenched. A defect's structure is a minimum from a search about one site. It needn't be the lowest there, nor its charge the stable one. The cell has one defect for about 100 O, and a uniform background cancels any charge. Its O are matched to the perfect film's by the least movement, which also names any vacant site, and a distance from the defect is from the nearest of that site and its H. r²SCAN and LAK are meta-GGAs, and HSE06 is a screened hybrid. A shift is a core electron's binding energy, as XPS sees it, less its element's mean in the perfect cell. An initial-state shift has no hole, and is that of the depth of r²SCAN's 1s level, for the metals too. A shift with the hole comes from the cost in total energy of taking an electron from one atom's O 1s, In 3d, Ga 2p or Zn 2p shell and out of the cell, while the valence electrons relax, without spin, and the atoms and the other core electrons are held. That cost less the 1s level's depth is set against its mean over eight O, or two atoms of that metal, drawn at random from the perfect cell, and the difference is added to the initial-state shift. A defect's cell is aligned with the perfect one on the levels of the half of the atoms that lie furthest from the defect. The atoms described are any hydroxyl's O, the nearest metal to any H on metal and, where electrons are trapped, the nearby metal or pair of metals whose spheres gain most s electrons in r²SCAN. Beside an H, those must also match the metals that hold the electrons in our DFT code. If that leaves no O or no metal, the most changed one is added, which is that within 4 Å whose 1s level the defect moves most, up or down. In, Ga and Zn count as bonded to O within 2.65, 2.35 and 2.5 Å, and to H within 2.45, 2.2 and 2.25, and H to O within 1.3.", "film's_making": "The film is modelled by 7 cubic, periodic and stoichiometric cells of 162 atoms, with no surface and no hydrogen of their own. A learned potential cooled each from a melt, at 10 K/ps from 1,900 to 700 K, at no pressure. 1 more of this film's cells was dropped for beginning to crystallise. r²SCAN relaxed the cells to zero pressure, though a cube keeps a shear stress of about 1 GPa, and aged them: it put a vacancy (neutral, and +2) or a proton at each O, or a hydride beside each metal atom, relaxed, undid that and relaxed again, and kept any form that was over 0.04 eV lower with no O–O or metal–metal bond. A wider search can still find lower ones. A sputtered or ALD film isn't made so, and its structure may differ.", "known_errors": "An initial-state shift can have the wrong sign beside a defect: in our first 450 or so defects, r²SCAN's hole added 0.4 to 1.0 eV at a hydroxyl, and took 0.3 to 1.0 eV from a metal with trapped electrons, 0.2 ± 0.1 from a hydride's metal and 0.1 ± 0.2 from an O beside a vacancy. Beside a charged defect that was alone, with no free carriers, the shifts would be roughly 0.2 eV higher for each positive charge and lower for each negative one, which can be 100% of them, and that isn't added. The few drawn atoms leave the zero of the shifts with a hole unsure by about 0.04 eV, or 8% of a shift of 0.5 eV. In five defects' cells, a cutoff of 600 eV or four k-points moved r²SCAN's shifts by at most 0.01 eV, or 2% of their mean size. Between gases, such shifts were within about 5% of those of PySCF with all electrons, though each metal had only two or three gases. No larger cell was tried, and no second code has repeated a film.", "lab_check": "Against hydroxyls' measured O 1s shifts in eight crystalline hydroxides and oxyhydroxides, r²SCAN's were 14% (0.16 eV) off on average, mostly too small, which passes our bar of 25%. LAK's and HSE06's were 12% off. In amorphous InGaZnO₄, ZnGa₂O₄ and ZnAl₂O₄, seven separations of O 1s from a metal's line, less the same in that metal's own oxide, were 92% (0.23 eV) off in r²SCAN, which misses that bar, though the sources themselves scatter by 0.1 to 0.3 eV. The shifts of metal–metal bonds in GaSe and InSe had the right sign and were 33% too small, but are too few for a test. No shift at a vacancy or a hydride was checked.", "series": "XPS shifts: oxygen vacancies in amorphous In–Ga–Zn oxide (In:Ga:Zn = 5:1:6)", "cell": {"name": "cell 7, site 100", "atoms_with_no_defect": "In30 Ga6 Zn36 O90", "side_Å": 12.73, "film's_density_g/cm³": 6.14}, "charge": "0", "metals_about_the_vacant_site_in_the_perfect_film": "In3Zn", "atoms_within_4_Å_of_the_defect_or_described_below,_by_their_numbers_in_this_cell,_xyz_in_Å": "the vacant site: 0.00 0.00 0.00; Zn 48: 0.82 -0.21 -1.33; In 14: -0.19 -2.03 0.40; In 0: 0.44 0.83 2.15; O 123: -0.54 1.35 -1.97; O 125: -1.44 1.53 1.55; In 20: -0.98 2.59 -0.38; In 28: -1.84 -0.35 -2.20; O 73: 2.40 0.86 1.54; O 160: -2.04 -2.00 -0.86; O 116: 2.26 1.04 -1.82; O 111: 1.84 -2.20 1.34; O 96: 0.18 -1.10 -3.01; Zn 38: 2.61 1.90 -0.14; O 98: 1.02 3.10 0.10; O 74: -3.37 0.59 -0.98; O 146: -0.96 -2.74 2.20; Zn 39: -3.32 1.26 0.89; O 104: 0.49 -0.46 3.70; Zn 36: 2.52 -2.88 -0.51; O 81: 3.66 -1.26 -0.58; In 23: 3.52 -0.99 1.59", "about_this_form": ["In r²SCAN this form's highest filled level lies 0.3 to 0.7 eV under the conduction edge. "], "atoms": [{"line": "O 1s of atom 125", "is": "the most changed O within 4 Å", "neighbours_(and_how_many_O_each_metal_has)": "Zn at 2.01 Å (4 O), In at 2.09 Å (4 O), In at 2.24 Å (5 O), In at 2.28 Å (6 O)", "from_the_defect_Å": 2.61, "in_the_perfect_film": "Zn at 1.96 Å (4 O), In at 2.13 Å (5 O), In at 2.17 Å (6 O), In at 2.22 Å (5 O)", "moved_from_there_Å": 0.22, "initial-state_shift_in_r²SCAN_eV": 0.65, "of_which_the_change_from_the_perfect_film_eV": 0.4, "shift_with_the_hole_eV": {"r²SCAN": 0.43, "LAK": 0.43, "HSE06": 0.46}}, {"line": "In 3d of atom 14", "is": "a metal with a share of the trapped electrons", "neighbours": "O at 2.08, 2.20, 2.24 and 2.25 Å; nearest metal Zn at 2.71 Å", "from_the_defect_Å": 2.08, "in_the_perfect_film": "O at 2.06, 2.11, 2.16, 2.16 and 2.23 Å; nearest metal Zn at 3.07 Å", "moved_from_there_Å": 0.18, "s_electrons_gained_in_r²SCAN": 0.09, "initial-state_shift_in_r²SCAN_eV": 0.01, "of_which_the_change_from_the_perfect_film_eV": 0.07, "shift_with_the_hole_eV": {"r²SCAN": -0.54, "LAK": -0.59, "HSE06": -0.62}}, {"line": "Zn 2p of atom 48", "is": "a metal with a share of the trapped electrons", "neighbours": "O at 1.97, 2.01 and 2.16 Å; nearest metal In at 2.71 Å", "from_the_defect_Å": 1.57, "in_the_perfect_film": "O at 1.98, 1.99, 1.99 and 2.00 Å; nearest metal Zn at 2.74 Å", "moved_from_there_Å": 0.59, "s_electrons_gained_in_r²SCAN": 0.07, "initial-state_shift_in_r²SCAN_eV": 1.05, "of_which_the_change_from_the_perfect_film_eV": 0.8, "shift_with_the_hole_eV": {"r²SCAN": 0.33, "LAK": 0.3, "HSE06": 0.27}}], "other_atoms_within_4_Å": {"columns": "the atom (and its neighbours), its distance from the defect in Å, its initial-state shift in r²SCAN, and the change in that from the perfect film, in eV", "rows": ["In 0 (4 O, was 5 O) 2.35 0.28 0.32", "O 123 (In3Zn) 2.44 0.28 0.26", "In 20 (5 O) 2.80 0.40 -0.02", "In 28 (5 O) 2.89 0.00 -0.06", "O 73 (In3Zn) 2.98 0.17 0.19", "O 160 (In2Zn2) 2.99 -0.33 -0.18", "O 116 (InZn3) 3.08 0.59 0.38", "O 111 (In2Zn2) 3.17 -0.61 -0.15", "O 96 (In2Zn2) 3.21 -0.12 -0.25", "Zn 38 (4 O) 3.23 0.17 0.10", "O 98 (In3Zn) 3.26 0.45 -0.01", "O 74 (InZn3) 3.55 -0.12 -0.03", "O 146 (In2Zn) 3.64 -0.36 -0.07", "Zn 39 (4 O) 3.66 0.40 -0.01", "O 104 (In2Zn) 3.76 -0.42 -0.02", "Zn 36 (5 O) 3.86 0.12 -0.01", "O 81 (InZn3) 3.91 -0.32 -0.17", "In 23 (6 O) 3.99 -0.61 -0.17"]}, "initial-state_shifts_in_r²SCAN_of_the_cell's_89_O": {"mean_change_from_the_perfect_film_of_the_12_within_4_Å_eV": 0.03, "greatest_eV": {"here": 0.75, "at_the_same_sites_in_the_perfect_film": 0.75}, "number_over_+0.8_eV": {"here": 0, "at_the_same_sites_in_the_perfect_film": 0}}, "mean_seconds_for_one_hole_on_16_vCPUs,_with_the_last_two_starting_from_r²SCAN's_orbitals": {"the start in PBEsol": 219, "r²SCAN": 347, "LAK": 433, "HSE06": 2357}, "run_times": ["r²SCAN ground state, with core levels and field gradients, in VASP, 2 runs (161 to 162 atoms): 511 to 623 s each on 16 vCPUs (Intel Xeon).", "single points with a core hole in r²SCAN, then LAK, then HSE06, in VASP, 3 runs (161 atoms): 3,183 to 3,485 s each on 16 vCPUs (AMD EPYC, Intel Xeon).", "LAK ground state, with core levels and field gradients, in VASP (161 atoms): 946 s on 16 vCPUs (Intel Xeon).", "HSE06 ground state, with core levels and field gradients, in VASP (161 atoms): 2,940 s on 16 vCPUs (AMD EPYC)."]}